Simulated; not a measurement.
{"formula": "Ca2MnAlO5", "space_group": "Ima2", "property": "plasma frequency and Fermi velocity", "method": {"name": "r²SCAN+U (U = 1.7 eV on Mn)", "program": "The DFT code and BoltzTraP2 26.3.1", "known_error": "In our tests on 28 metals, its plasma frequencies missed the measured ones by 13% in the median and were mostly too high, most of all in the magnets Fe and FeSn, at 1.7 and 2.6 times the measured."}, "notes": ["BoltzTraP2 interpolated the bands from 1129 irreducible k-points. The sums over the Fermi surface are at 300 K, without spin–orbit coupling. The plasma frequency is Drude's, unscreened. All electrons are taken to have one mean free path λ, which isn't calculated. Correlations that make electrons heavier are left out.", "These figures depend on the U, and this method can leave a real Mott insulator metallic.", "These are the figures of the magnetic order that is given, and can change much with that order.", "The remaining notes are on the crystal's structure and ground state.", "r²SCAN+U can choose the wrong magnetic order, or give one to a crystal that really has none."], "caution": "Some of these results are doubtful; see the notes after them.", "structure": {"cell": {"a": 14.676, "b": 5.551, "c": 5.285}, "sites": [["Ca", "8c", 0.1108, 0.0294, 0], ["Mn", "4a", 0, 0, 0.4901], ["Al", "4b", 0.25, 0.5736, 0.0308], ["O", "4b", 0.25, 0.6445, 0.3639], ["O", "8c", 0.0135, 0.7464, 0.2417], ["O", "8c", 0.1478, 0.0709, 0.4605]], "relaxed_in": "r²SCAN+U (U = 1.7 eV on Mn)", "starting_structure": "a measured one from the Crystallography Open Database"}, "values": {"plasma_frequency_eV": 1.45, "rms_fermi_velocity_1e5_m_per_s": 3.95, "resistivity_times_mean_free_path_1e-16_ohm_m2": 102, "lowest_plasma_frequency_eV": 1.21, "highest_plasma_frequency_eV": 1.66, "resistivity_times_mean_free_path_along_best_axis_1e-16_ohm_m2": 93.0, "resistivity_times_mean_free_path_along_worst_axis_1e-16_ohm_m2": 117, "spin_polarisation_of_current_percent": 100}, "ground_state": {"method": "r²SCAN+U", "program": "dft", "energy_above_hull_meV_per_atom": 3, "magnetic_order": "ferromagnetic", "kind_of_order_is_decided_in_this_method": false}, "notes_on_the_results": {"notes": ["The plasma frequency is 1.66 eV along b, 1.45 along c and 1.21 along a, with a root mean square of 1.45.", "The resistivity times λ is 93.0 × 10⁻¹⁶ Ω m² along b, 98.8 along a and 117 along c, with a harmonic mean of 102.", "The mean plasma frequency is 1.45 eV for the majority spin and 0.00 eV for the minority spin, which add in squares. In these sums the two spins have 0.06 and 0.00 states per eV and atom. With one relaxation time, the current's spin polarisation is 100%, in favour of the majority spin.", "In this method it has few carriers, whose number rests on a slight overlap of the bands, so these figures are only rough.", "The remaining notes are on the crystal's structure and ground state.", "The crystal comes out as a metal with its U, which suits insulators: a U favours moments, and an order of charges or orbitals that would open a gap can be missed."]}, "run_times": {"this_property": ["r²SCAN+U single point with band energies, 8 runs (18 atoms, 400 k-points, spin-polarised): from 78 s (bands at 77 k-points) to 3.0 min (bands at 454 k-points) on 16 vCPUs (AMD EPYC), summing to 18 min.", "BoltzTraP2, band interpolation and Boltzmann transport, 4 runs (18 atoms, 3 bands): from 4 s (77 irreducible k-points) to 5 s (1,129 irreducible k-points) on 4 vCPUs (AMD EPYC), summing to 17 s.", "Together these used 4.8 vCPU-hours."]}}